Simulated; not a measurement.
{"title": "Infrared bands before and after a step. First ligand exchange, on hydroxylated monoclinic HfO₂(-111), with 2.3 terminal OH and 2.3 bridging OH per nm²: InMe₃ binds at O–H and loses Me as CH₄", "sort": "first ligand exchange", "process": "Steps of this sort occur in a precursor's half-cycle of atomic layer deposition. These molecules and this surface are one of many combinations that were calculated for comparison, and need not be a working process.", "equation": "O–H* + InMe₃ → O–InMe₂* + CH₄", "notation": "A star marks what is bound to the surface. Me is methyl.", "surface": "hydroxylated monoclinic HfO₂(-111), with 2.3 terminal OH and 2.3 bridging OH per nm²", "molecules": ["InMe₃, trimethylindium (TMIn)", "CH₄, methane"], "series": [{"series": "on several surfaces: InMe₃ binds at X–H and loses Me as CH₄", "what_changes": "the surface", "here": "hydroxylated monoclinic HfO₂(-111), with 2.3 terminal OH and 2.3 bridging OH per nm²"}, {"series": "on hydroxylated monoclinic HfO₂(-111), with 2.3 terminal OH and 2.3 bridging OH per nm²: MMe₃ binds at O–H and loses Me as CH₄", "what_changes": "the central atom M", "here": "In"}, {"series": "on hydroxylated monoclinic HfO₂(-111), with 2.3 terminal OH and 2.3 bridging OH per nm²: InL₃ binds at O–H and loses L as HL", "what_changes": "the ligand L", "here": "Me"}, {"series": "on hydroxylated monoclinic HfO₂(-111), with 2.3 terminal OH and 2.3 bridging OH per nm²: a precursor of In binds at O–H and loses Me as CH₄", "what_changes": "the rest of the precursor", "here": "InMe₃"}, {"series": "on hydroxylated monoclinic HfO₂(-111), with 2.3 terminal OH and 2.3 bridging OH per nm²: InMe₃ loses one Me after another, the first as it arrives from the gas", "what_changes": "the number of ligands already lost", "here": 0}], "method": {"structures": "The slab was cut from the bulk crystal, with 3 trilayers, of which the lowest is held. Water was split on it, at places that were sought with the learned potential PET-MAD and ranked in r²SCAN+rVV10. Its back has the same ending, which is held too. The cell has r²SCAN+rVV10's own lattice constants. A terminal OH can lean over to bridge two Hf at almost no change of energy, so an adsorbate can move it. On the like face of ZrO₂ every OH is bridging. A learned potential (or in a few steps a rule) proposed the step's product, and r²SCAN+rVV10 in our DFT code relaxed it and the surface before the step. Lower forms may exist. The periodic cell is 11.87 by 12.09 Å at 114°, with about 10 Å of vacuum along z. For this record each method relaxed all but the 45 held atoms again, in that same cell, by our quasi-Newton optimiser on VASP's forces, to 0.015 eV/Å unless a doubt says otherwise.", "dft": "Plane-wave PAW DFT in VASP 6.6.1, with a cutoff of 520 eV, the Γ point alone, Gaussian smearing of 0.01 eV, a dipole correction, and no spin unless a note says so. A value is r²SCAN+rVV10's unless it names another method.", "vibrations": "Each method's force constants are from central differences of its forces, at ±0.03 Å, or ±0.015 Å for an H on C, N, O, F or another H. Only the atoms whose positions are listed move: the added and the reacting groups, some other groups whose bond to H the step stretches, shortens or turns, and some of the atoms that hold them. The others are held in place, and atoms that a translation of the slab relates share their constants.", "bands": "A band gathers nearby modes with one assignment, and gives their summed intensity and their mean wavenumber, weighted by the intensities of r²SCAN+rVV10's modes. Another method's modes, and those with every moving H replaced by D, are matched by overlap, and left out where that is poor. Modes under 300 cm⁻¹ aren't given, nor the slab's own, nor most that are dark because like groups move out of phase. A band's coupling is the kinetic energy that the held neighbours would have as free masses, as a share of its own. It's stated from 4%, where the band is less sure, and the band is left out from 8%, or from 30% for a ligand's own motion. Some that are given still lie among the slab's own phonons, and would mix with them.", "assignments": "Our code makes the assignments, by each bond's share of the potential energy and the bends' kinetic energies. Shares are rough for bends, and for bonds in a ring or a bridge, so a name with a share under half is unsure too. “On” lists a group's bonded neighbours, and a dash says nothing of a bond's order. Symmetric and antisymmetric compare a bridge's bonds to like atoms, and otherwise the like bonds of the atom that is named first. A skeletal bend changes the directions of the named atom's bonds to heavy atoms. Its share is scaled down above 1100 cm⁻¹, where such motion is mostly recoil. A group is called hydrogen-bonded if its H points towards a C, N, O or F within 2.2 Å, and weakly so within 2.6 Å. Those limits are 2.3 and 2.9 Å for a heavier chalcogen or halogen, and 1.8 and 2.05 Å for a hydride. A force constant is the Cartesian one between the bond's two atoms, along the bond, and not a valence one.", "intensities": "An intensity is the usual double-harmonic one, per mole of cells, for only the named directions of the field. The normal one is from the slope of the whole cell's dipole, so it includes the slab's screening, and is that for a field in the vacuum. That slope is found from the forces in fields of ±0.1 V/Å in PBEsol, and otherwise from the displacements. The in-plane one sums both directions, from PBEsol's Born charges by perturbation theory, with no dipole correction. These are rough on so few k-points, and what their sum misses zero by is taken off the slab's own heavy atoms. ", "anharmonicity": "“With anharmonicity” is an estimate for stretches of H, which takes each bond as a Morse oscillator whose exponent is from DFT's forces at ±0.06 Å, with one exponent for all of a carbon's H. It's rough for hydrogen-bonded groups."}, "known_errors": ["Against 27 measured bands of groups on oxides and nitrides, mostly as powders or films, r²SCAN+rVV10's wavenumbers (with anharmonicity for stretches of H, and otherwise harmonic) are a median 1.5% off, or 27 cm⁻¹, with 11 too high. 25 are within 6%, and the worst is 9% off. Of 24 differences of 20 cm⁻¹ or more between like bands, 19 have the right sign, and their median error is 60%. 2 more measured bands couldn't be matched with a calculated one. 1 hadn't finished, and couldn't turn the verdict. That missed our marks, which were a median of 2.5%, nine in ten within 6%, four signs in five, and differences to 50%.", "Intensities weren't checked on surfaces. In 21 measured bands of 8 small gases, r²SCAN+rVV10's are a median 18% off, and lie between 0.7 and 1.6 times the measured ones, which are themselves unsure by 10 to 20%.", "The former's intensities of over 10 km/mol changed by a median of under 1% (at most 87%).", "The former's intensities of over 10 km/mol changed by a median 3% (at most 25%).", "Wavenumbers are unscaled, and are for this one structure at rest, with its periodic images moving in phase. Overtones, Fermi resonances, line widths, temperature, other conformers and sites, and coupling to groups that are held are all left out."], "doubts": ["Some of these results are doubtful; see the notes after them."], "before_the_step": {"moving_atoms": "HfH₂O₂", "modes_given": "7 of 15", "bands": [{"assignment": "O–H stretch of OH on Hf", "at": "O121", "modes": 1, "harmonic_per_cm": {"r²SCAN+rVV10": 3809, "rev-vdW-DF2": 3684, "PBEsol": 3704}, "with_anharmonicity_per_cm": 3623, "harmonic_with_D_per_cm": 2772, "bond_Å": {"r²SCAN+rVV10": 0.961, "rev-vdW-DF2": 0.972, "PBEsol": 0.972}, "force_constant_eV_per_Å2": 49.7}, {"assignment": "O–H stretch of hydrogen-bonded OH on two Hf", "at": "O115", "modes": 1, "harmonic_per_cm": {"r²SCAN+rVV10": 3112, "rev-vdW-DF2": 2949, "PBEsol": 2687}, "with_anharmonicity_per_cm": 2813, "harmonic_with_D_per_cm": 2270, "bond_Å": {"r²SCAN+rVV10": 0.997, "rev-vdW-DF2": 1.012, "PBEsol": 1.03}, "force_constant_eV_per_Å2": 34.0, "hydrogen_bond": "1.73 Å from H to O"}, {"assignment": "bend of OH on two Hf", "at": "O115", "modes": 1, "harmonic_per_cm": {"r²SCAN+rVV10": 1088, "rev-vdW-DF2": 1080, "PBEsol": 1147}, "harmonic_with_D_per_cm": 789, "normal_intensity_km_per_mol": {"r²SCAN+rVV10": 0.4, "rev-vdW-DF2": 0.2, "PBEsol": 0.0}}, {"assignment": "bend of OH on two Hf", "at": "O115", "modes": 1, "harmonic_per_cm": {"r²SCAN+rVV10": 943, "rev-vdW-DF2": 947, "PBEsol": 1022}, "harmonic_with_D_per_cm": 686}, {"assignment": "bend of OH on Hf", "at": "O121", "modes": 1, "harmonic_per_cm": {"r²SCAN+rVV10": 689, "rev-vdW-DF2": 679, "PBEsol": 685}, "normal_intensity_km_per_mol": {"r²SCAN+rVV10": 26, "rev-vdW-DF2": 23, "PBEsol": 18}, "in_plane_intensity_km_per_mol": {"PBEsol": 86}}, {"assignment": "Hf–O stretch of OH on Hf", "at": "O121", "share_percent": 75, "mixed_with": "torsion of OH on Hf (19%)", "modes": 1, "harmonic_per_cm": {"r²SCAN+rVV10": 536, "PBEsol": 508}, "normal_intensity_km_per_mol": {"r²SCAN+rVV10": 2.7, "PBEsol": 29}, "bond_Å": {"r²SCAN+rVV10": 2.037, "rev-vdW-DF2": 2.05, "PBEsol": 2.049}, "force_constant_eV_per_Å2": 12.6}, {"assignment": "torsion of OH on Hf", "at": "O121", "share_percent": 62, "mixed_with": "Hf–O stretch of OH on Hf (24%)", "modes": 1, "harmonic_per_cm": {"r²SCAN+rVV10": 533, "PBEsol": 537}, "normal_intensity_km_per_mol": {"r²SCAN+rVV10": 61, "PBEsol": 39}, "in_plane_intensity_km_per_mol": {"PBEsol": 45}}], "strongest_left_out_for_their_coupling": ["antisymmetric Hf–O stretch of OH on two Hf", "symmetric Hf–O stretch of OH on two Hf"], "agreement": "rev-vdW-DF2's wavenumbers lie a mean 2.1% below r²SCAN+rVV10's, and it agrees on the order of 1 of 1 pair of bands 20 to 200 cm⁻¹ apart. PBEsol's wavenumbers lie a mean 1.1% below r²SCAN+rVV10's, and it agrees on the order of 3 of 3 pairs of bands 20 to 200 cm⁻¹ apart.", "positions_Å": "Hf97 -3.62 9.28 13.55; O115 -5.19 6.40 14.84; H118 -4.68 7.15 15.24; O121 -3.91 8.69 15.47; H124 -3.13 8.65 16.02"}, "after_the_step": {"moving_atoms": "Hf₃InC₂H₇O₂", "modes_given": "23 of 45", "bands": [{"assignment": "O–H stretch of hydrogen-bonded OH on Hf and In", "at": "O121", "modes": 1, "harmonic_per_cm": {"r²SCAN+rVV10": 3727, "rev-vdW-DF2": 3598, "PBEsol": 3579}, "with_anharmonicity_per_cm": 3537, "harmonic_with_D_per_cm": 2712, "normal_intensity_km_per_mol": {"r²SCAN+rVV10": 0.0, "rev-vdW-DF2": 0.0, "PBEsol": 0.6}, "bond_Å": {"r²SCAN+rVV10": 0.966, "rev-vdW-DF2": 0.977, "PBEsol": 0.98}, "force_constant_eV_per_Å2": 47.4, "hydrogen_bond": "2.16 Å from H to O"}, {"assignment": "antisymmetric C–H stretch of CH₃ on In", "at": "C128 C136", "modes": 4, "harmonic_per_cm": {"r²SCAN+rVV10": 3108, "rev-vdW-DF2": 3030, "PBEsol": 3051}, "range_per_cm": [3087, 3130], "by_field_per_cm": {"normal": 3100, "in_plane": 3115}, "with_anharmonicity_per_cm": 2980, "harmonic_with_D_per_cm": 2297, "normal_intensity_km_per_mol": {"r²SCAN+rVV10": 14, "rev-vdW-DF2": 11, "PBEsol": 1.7}, "in_plane_intensity_km_per_mol": {"PBEsol": 18}, "bond_Å": {"r²SCAN+rVV10": 1.092, "rev-vdW-DF2": 1.1, "PBEsol": 1.102}, "force_constant_eV_per_Å2": 30.7}, {"assignment": "symmetric C–H stretch of CH₃ on In", "at": "C128 C136", "modes": 2, "harmonic_per_cm": {"r²SCAN+rVV10": 3016, "rev-vdW-DF2": 2944, "PBEsol": 2957}, "range_per_cm": [2998, 3026], "with_anharmonicity_per_cm": 2888, "harmonic_with_D_per_cm": 2163, "normal_intensity_km_per_mol": {"r²SCAN+rVV10": 6.5, "rev-vdW-DF2": 5.4, "PBEsol": 5.6}, "in_plane_intensity_km_per_mol": {"PBEsol": 8.7}, "bond_Å": {"r²SCAN+rVV10": 1.094, "rev-vdW-DF2": 1.101, "PBEsol": 1.102}, "force_constant_eV_per_Å2": 30.2}, {"assignment": "antisymmetric deformation of CH₃ on In", "at": "C128 C136", "modes": 4, "harmonic_per_cm": {"r²SCAN+rVV10": 1437, "rev-vdW-DF2": 1398, "PBEsol": 1391}, "range_per_cm": [1422, 1456], "harmonic_with_D_per_cm": 1040, "normal_intensity_km_per_mol": {"r²SCAN+rVV10": 1.0, "rev-vdW-DF2": 1.2, "PBEsol": 2.3}, "in_plane_intensity_km_per_mol": {"PBEsol": 2.7}}, {"assignment": "umbrella of CH₃ on In", "at": "C128 C136", "modes": 2, "harmonic_per_cm": {"r²SCAN+rVV10": 1183, "rev-vdW-DF2": 1153, "PBEsol": 1135}, "range_per_cm": [1175, 1188], "harmonic_with_D_per_cm": 913, "normal_intensity_km_per_mol": {"r²SCAN+rVV10": 1.6, "rev-vdW-DF2": 1.0, "PBEsol": 2.8}, "in_plane_intensity_km_per_mol": {"PBEsol": 0.1}}, {"assignment": "bend of OH on Hf and In", "at": "O121", "modes": 1, "harmonic_per_cm": {"r²SCAN+rVV10": 944, "rev-vdW-DF2": 921, "PBEsol": 916}, "harmonic_with_D_per_cm": 707}, {"assignment": "rock of CH₃ on In", "at": "C136", "modes": 2, "harmonic_per_cm": {"r²SCAN+rVV10": 722, "rev-vdW-DF2": 709, "PBEsol": 705}, "range_per_cm": [716, 729], "by_field_per_cm": {"normal": 728, "in_plane": 718}, "harmonic_with_D_per_cm": 549}, {"assignment": "rock of CH₃ on In", "at": "C128", "modes": 2, "harmonic_per_cm": {"r²SCAN+rVV10": 669, "rev-vdW-DF2": 662, "PBEsol": 659}, "range_per_cm": [657, 670], "harmonic_with_D_per_cm": 511}, {"assignment": "bend of OH on Hf and In", "at": "O121", "share_percent": 75, "modes": 1, "harmonic_per_cm": {"r²SCAN+rVV10": 592, "rev-vdW-DF2": 564, "PBEsol": 581}, "normal_intensity_km_per_mol": {"r²SCAN+rVV10": 0.7, "rev-vdW-DF2": 0.1, "PBEsol": 38}}, {"assignment": "antisymmetric In–C stretch of CH₃ on In", "at": "C128 C136", "modes": 1, "harmonic_per_cm": {"r²SCAN+rVV10": 523, "rev-vdW-DF2": 504, "PBEsol": 519}, "harmonic_with_D_per_cm": 485, "normal_intensity_km_per_mol": {"r²SCAN+rVV10": 0.3, "rev-vdW-DF2": 0.1, "PBEsol": 0.1}, "bond_Å": {"r²SCAN+rVV10": 2.152, "rev-vdW-DF2": 2.162, "PBEsol": 2.141}, "force_constant_eV_per_Å2": 10.0}, {"assignment": "Hf–O stretch of OH on Hf and In", "at": "O121", "share_percent": 56, "mixed_with": "symmetric In–C stretch of CH₃ on In (20%); In–O stretch of OH on Hf and In (18%)", "coupling_percent": 6, "modes": 1, "harmonic_per_cm": {"r²SCAN+rVV10": 486, "rev-vdW-DF2": 466, "PBEsol": 480}, "bond_Å": {"r²SCAN+rVV10": 2.115, "rev-vdW-DF2": 2.125, "PBEsol": 2.109}, "force_constant_eV_per_Å2": 7.8}, {"assignment": "symmetric In–C stretch of CH₃ on In", "at": "C128 C136", "modes": 1, "harmonic_per_cm": {"r²SCAN+rVV10": 472, "rev-vdW-DF2": 453, "PBEsol": 469}, "harmonic_with_D_per_cm": 428, "bond_Å": {"r²SCAN+rVV10": 2.158, "rev-vdW-DF2": 2.167, "PBEsol": 2.145}, "force_constant_eV_per_Å2": 9.8}], "strongest_left_out_for_their_coupling": ["antisymmetric Hf–O stretch of O on two Hf and In", "skeletal bend at In on two C and two O", "In–O stretch of OH on Hf and In"], "agreement": "rev-vdW-DF2's wavenumbers lie a mean 3.0% below r²SCAN+rVV10's, and it agrees on the order of 19 of 19 pairs of bands 20 to 200 cm⁻¹ apart. PBEsol's wavenumbers lie a mean 2.2% below r²SCAN+rVV10's, and it agrees on the order of 19 of 19 pairs of bands 20 to 200 cm⁻¹ apart.", "positions_Å": "Hf92 7.71 5.39 13.29; Hf97 8.26 9.31 13.52; Hf108 5.03 7.13 13.82; O115 6.66 6.32 14.80; O121 8.12 8.97 15.60; H124 9.04 8.96 15.90; In127 7.11 7.31 16.65; C128 5.12 7.97 17.15; H129 4.97 7.91 18.23; H130 4.35 7.32 16.70; H131 4.93 8.99 16.83; C136 8.81 6.40 17.59; H137 9.48 7.16 17.99; H138 8.51 5.74 18.42; H139 9.34 5.81 16.85"}, "difference_spectrum": {"about": "r²SCAN+rVV10's harmonic spectrum of the moving groups alone, after the step less before, for a field along the normal, with Gaussian lines 20 cm⁻¹ wide at half height. These are its largest peaks above 1010 cm⁻¹ that come from the bands given, each as the km/mol of one line of the same height. A band that only shifts makes a loss beside a gain, though one of the two can be too low or too weak to be listed. Gases aren't included. Nor are any groups that were held, whose intensities can change by as much or more, as an adsorbate screens or turns them.", "peaks": [{"per_cm": 3809, "mostly": "O–H stretch of OH on Hf"}, {"per_cm": 3136, "mostly": "antisymmetric C–H stretch of CH₃ on In"}, {"per_cm": 3112, "mostly": "O–H stretch of hydrogen-bonded OH on two Hf"}, {"per_cm": 3086, "gain": 9.6, "mostly": "antisymmetric C–H stretch of CH₃ on In"}, {"per_cm": 3026, "gain": 4.4, "mostly": "symmetric C–H stretch of CH₃ on In"}, {"per_cm": 2998, "gain": 2.1, "mostly": "symmetric C–H stretch of CH₃ on In"}, {"per_cm": 1185, "gain": 1.2, "mostly": "umbrella of CH₃ on In"}], "held_groups": "By PBEsol's forces in fields of ±0.1 V/Å, and with each bond as a local mode, the held bonds' stretches' summed normal intensity goes from 104 to 75 km/mol for 4 O–H."}, "notes": ["In PBEsol's structure after the step, bonds point up to 36° away from their directions in r²SCAN+rVV10's (most of all C128–H130), so the two methods' values are for different conformers."], "notes_on_the_results": {"doubts": ["r²SCAN+rVV10's force constants after the step are noisy, as two that should be equal differ by 1.0 eV/Å².", "PBEsol's force constants after the step are noisy, as two that should be equal differ by 0.6 eV/Å²."]}, "run_times": ["r²SCAN+rVV10 relaxation in VASP, after a rough warm-up in PBEsol, 3 runs (126 to 134 atoms): 1,582 to 7,788 s each on 32 vCPUs (AMD EPYC, Intel Xeon).", "r²SCAN+rVV10 force constants and dipole derivatives by finite differences in VASP, after a rough warm-up in PBEsol, 7 runs (126 to 134 atoms): 2,811 to 9,759 s each on 32 vCPUs (AMD EPYC, Intel Xeon).", "rev-vdW-DF2 relaxation in VASP, after a rough warm-up in PBEsol, 3 runs (126 to 134 atoms): 1,130 to 11,230 s each on 16 vCPUs (AMD EPYC).", "rev-vdW-DF2 force constants and dipole derivatives by finite differences in VASP, after a rough warm-up in PBEsol, 5 runs (126 to 134 atoms): 2,540 to 13,256 s each on 16 vCPUs (AMD EPYC).", "PBEsol relaxation in VASP, after a rough warm-up in PBEsol, 3 runs (126 to 134 atoms): 1,282 to 9,622 s each on 16 vCPUs (AMD EPYC).", "PBEsol force constants and dipole derivatives by finite differences in VASP, after a rough warm-up in PBEsol, 5 runs (126 to 134 atoms): 1,707 to 10,912 s each on 16 vCPUs (AMD EPYC).", "PBEsol Born charges by perturbation theory in VASP, after a rough warm-up in PBEsol, 2 runs (126 to 134 atoms): 9,593 to 9,957 s each on 16 vCPUs (AMD EPYC, Intel Xeon).", "PBEsol forces in two fields along the normal in VASP, after a rough warm-up in PBEsol, 2 runs (126 to 134 atoms): 578 to 695 s each on 16 vCPUs (AMD EPYC)."]}